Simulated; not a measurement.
{"formula": "Li3Sc(BO3)2", "space_group": "P2_1/c", "property": "lattice thermal conductivity", "of": {"temperature_K": 300}, "method": {"name": "the phonons' Boltzmann equation with three-phonon, four-phonon and isotope scattering, and wave-like tunnelling between branches, on forces from r²SCAN", "program": "The DFT code, phono3py 4.13 and FourPhonon 1.3, with our own scripts for the force constants", "known_error": "In our test of r²SCAN near 300 K on 44 crystals that are bonded in three dimensions, it lay typically 13% above single crystals' measured values and 50% above polycrystals', and one in ten was off by a factor of 2."}, "notes": ["The conductivity is a mean over directions, for the perfect lattice as it is at 0 K, whether or not that survives to this temperature.", "The force constants were fitted to the forces in 70 randomly displaced supercells, with Born charges found by perturbation theory with r²SCAN.", "The strongest bonds set the cubic forces' share, which says little of a loosely held atom.", "The carriers' medians are weighted by the heat that each mode carries, and that of the free path needn't be the product of the other two. These medians follow whichever modes still carry the heat, so more scattering can raise them.", "Branches are counted from the lowest at each wavevector.", "The phonons' mesh has 245 wavevectors, and a listed mode's share of the heat is that of all its equivalent wavevectors together. The modes nearest Γ also stand for the longer waves that the mesh misses, so their shares, and those of the lowest frequencies, depend on the mesh.", "Tunnelling between branches is in the conductivity, and is left out of the shares of the heat and of the medians.", "An element's sites are numbered in the order in which the structure lists them.", "Wavevectors q are in the reciprocal axes of the conventional cell.", "The remaining notes are on the crystal's structure and ground state.", "The gap in r²SCAN is typically 20 to 30% too narrow, by our tests."], "values": {"conductivity_W_per_m_K": 5.5, "conductivity_by_axis_W_per_m_K": {"a": 6.0, "b": 5.0, "c": 5.6}, "isotopically_pure_conductivity_W_per_m_K": 5.6, "conductivity_in_100_nm_grains_W_per_m_K": 4.0, "conductivity_by_axis_within_one_100_nm_grain_W_per_m_K": {"a": 4.6, "b": 3.7, "c": 3.9}, "frequency_below_which_heat_is_carried_in_100_nm_grains_cm-1": {"50%": 95, "90%": 223}, "percent_of_heat_by_the_lowest_three_branches_in_100_nm_grains": 70, "lattice_thermal_diffusivity_mm2_per_s": 2.0, "isochoric_heat_capacity_MJ_per_m3_K": 2.77, "heat_carriers": {"median_free_path_nm": 30, "median_speed_km_per_s": 4.0, "median_lifetime_ps": 6.4, "percent_of_heat_capacity_that_carries_half_the_heat": 0.6}, "frequency_below_which_heat_is_carried_cm-1": {"50%": 82, "90%": 186}, "percent_of_heat_by_frequency_cm-1": {"0 to 50": 15, "50 to 100": 51, "100 to 150": 18, "150 to 200": 7, "200 to 250": 3, "250 to 300": 2, "over 300": 3}, "percent_of_heat_by_branch": {"1": 29, "2": 30, "3": 19, "4": 3, "5": 3, "6": 2, "7 to 72": 14}, "modes_that_carry_the_most_heat": [{"branch": 2, "at": "q = (1/7, 0, −1/5)", "equivalent_wavevectors": 2, "frequency_cm-1": 52, "speed_km_per_s": 4.9, "lifetime_ps": 23, "percent_of_heat": 3.6}, {"branch": 3, "at": "q = (0, 1/7, 0)", "equivalent_wavevectors": 2, "frequency_cm-1": 60, "speed_km_per_s": 7.2, "lifetime_ps": 14, "percent_of_heat": 3.5}, {"branch": 3, "at": "q = (0, 0, 1/5)", "equivalent_wavevectors": 2, "frequency_cm-1": 68, "speed_km_per_s": 7.8, "lifetime_ps": 11, "percent_of_heat": 3.3}, {"branch": 2, "at": "q = (0, 0, 1/5)", "equivalent_wavevectors": 2, "frequency_cm-1": 39, "speed_km_per_s": 4.7, "lifetime_ps": 30, "percent_of_heat": 3.2}, {"branch": 2, "at": "q = (1/7, 1/7, −1/5)", "equivalent_wavevectors": 4, "frequency_cm-1": 63, "speed_km_per_s": 4.8, "lifetime_ps": 14, "percent_of_heat": 3.1}, {"branch": 1, "at": "q = (1/7, 1/7, −1/5)", "equivalent_wavevectors": 4, "frequency_cm-1": 59, "speed_km_per_s": 4.5, "lifetime_ps": 16, "percent_of_heat": 3.1}, {"branch": 2, "at": "q = (0, 1/7, 1/5)", "equivalent_wavevectors": 4, "frequency_cm-1": 50, "speed_km_per_s": 4.3, "lifetime_ps": 16, "percent_of_heat": 2.7}, {"branch": 3, "at": "q = (0, 1/7, 1/5)", "equivalent_wavevectors": 4, "frequency_cm-1": 90, "speed_km_per_s": 6.9, "lifetime_ps": 6.1, "percent_of_heat": 2.5}], "heat_capacity_weighted_anharmonic_linewidth_percent_of_frequency": 2.8, "cubic_forces_at_classical_thermal_displacements_percent_of_harmonic": 14, "four_phonon_percent_of_heat_carrying_phonons_scattering": 11, "tunnelling_percent_of_conductivity": 10}, "structure": {"cell": {"a": 4.764, "b": 5.928, "c": 9.383, "beta": 119.84}, "sites": [["Li", "2a", 0, 0, 0], ["Li", "4e", 0.3128, 0.2509, 0.2965], ["Sc", "2c", 0, 0, 0.5], ["B", "4e", 0.3908, 0.6931, 0.3757], ["O", "4e", 0.1224, 0.7357, 0.3898], ["O", "4e", 0.3072, 0.2477, 0.4966], ["O", "4e", 0.3709, 0.5832, 0.2412]], "relaxed_in": "r²SCAN", "starting_structure": "a measured one from the Crystallography Open Database"}, "ground_state": {"method": "r²SCAN", "program": "dft", "energy_above_hull_meV_per_atom": 0, "magnetic_order": "none"}, "notes_on_the_results": {"notes": ["The conductivity would be 13% higher without four-phonon scattering, and unchanged in the relaxation-time approximation.", "Our own correction for the longest sound waves, which phono3py's mesh samples poorly, gives 18% of the conductivity.", "The grains' walls are taken to scatter every phonon. The conductivity in grains includes 0.57 W/(m K) of tunnelling, which was calculated again with the walls' scattering added to the modes' widths. The values by axis within one grain include tunnelling.", "Tunnelling isn't calculated again for the mean values without four-phonon scattering and with one isotope of each element, but is held at 0.57 W/(m K).", "By the fitted force constants, the lowest optical mode at Γ is 111 cm⁻¹, with 57% of its kinetic energy on O (26% on O2 and 23% on O1) and 32% on Li (25% on Li1); and the lowest mode of the waves that double the cell, at q = (0, 0, 1/2), is 88 cm⁻¹, with 50% of its kinetic energy on O (20% on O1 and 15% on O2), 25% on Sc and 15% on Li. A mode can be low because its atoms are heavy, so these shares needn't show which atom is held most loosely.", "A separate calculation of its harmonic spectrum, by frozen waves, found no imaginary mode at its own wavevectors."]}, "run_times": {"this_property": ["Drawing of randomly displaced supercells: 3 s on 4 vCPUs (AMD EPYC).", "r²SCAN single point, 72 runs: from 6 s (96 atoms, 4 k-points) to 24 s (120 atoms, 2×2×2 k-mesh) on 16 vCPUs (AMD EPYC), summing to 16 min.", "r²SCAN single point, 2 runs (72 atoms, 4 k-points): 13 to 15 s each on 4 vCPUs (AMD EPYC).", "r²SCAN DFPT permittivity and Born charges with their ground state (24 atoms, 40 k-points, further k-points of its own for the field's response): 11 s on 16 vCPUs (AMD EPYC).", "phono3py and FourPhonon, phonon Boltzmann transport with three-phonon scattering and randomly sampled four-phonon processes, after a fit of force constants to given forces (24 atoms, 245 three-phonon q-points): 7.3 min on 16 vCPUs (AMD EPYC).", "Together these used 6.3 vCPU-hours."]}}